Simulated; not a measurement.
{"formula": "ScMgPd", "space_group": "P-62m", "property": "Bader charges", "method": {"name": "r²SCAN, with Bader's analysis of the density", "program": "our DFT code", "known_error": "In our tests on over 100 crystals, our DFT code's and VASP's mean charges of an element differed by 0.01 e in the median, and by about 0.3 e at most, in perchlorates, where our DFT code's match a calculation with all the electrons."}, "notes": ["Sites are numbered by element in the order of the structure's list, and are given only where an element's atoms differ by 0.05 e or more.", "A Bader charge is not an oxidation state: in a salt it's usually smaller, and in an alloy it also counts how the atoms share the space.", "Our own script averages the atoms' charges, and gives any maximum of the density on a bond between two like atoms of a non-metal or metalloid to those atoms.", "Electrons between the atoms, as in an electride, count as an atom's unless the density has a maximum there."], "caution": "The crystal's structure or ground state is in some doubt; see the notes after the results.", "structure": {"cell": {"a": 7.189, "c": 3.854}, "sites": [["Sc", "3f", 0.41, 0, 0], ["Mg", "3g", 0.7474, 0, 0.5], ["Pd", "1a", 0, 0, 0], ["Pd", "2d", "1/3", "2/3", 0.5]], "relaxed_in": "r²SCAN", "starting_structure": "a calculated one from the Open Quantum Materials Database"}, "values": {"mean_charges_e": {"Sc": 1.52, "Mg": 1.42, "Pd": -2.94}, "charges_of_unlike_sites_e": {"Pd1": -3.28, "Pd2": -2.77}, "mean_basin_volumes_Å3": {"Sc": 12.8, "Mg": 7.0, "Pd": 37.7}}, "ground_state": {"method": "r²SCAN", "program": "our DFT code", "energy_above_hull_meV_per_atom": 11, "magnetic_order": "none"}, "notes_on_the_results": {"notes": ["The remaining notes are on the crystal's structure and ground state.", "Another structure of this formula, one built by analogy with a form of ScPdZn, in space group Cmcm, lies 10 meV per atom below the crystal."]}, "run_times": {"this_property": ["Our DFT code, r²SCAN single point with Bader charges (9 atoms, 637 k-points): 46 s on 4 vCPUs (Intel Xeon)."]}}